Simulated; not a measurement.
{"formula": "MgFeSi4O10", "space_group": "P4/ncc", "property": "Bader charges", "method": {"name": "r²SCAN+U (U = 2.5 eV on Fe), with Bader's analysis of the density", "program": "our DFT code", "known_error": "In our tests on over 100 crystals, our DFT code's and VASP's mean charges of an element differed by 0.01 e in the median, and by about 0.3 e at most, in perchlorates, where our DFT code's match a calculation with all the electrons."}, "notes": ["Sites are numbered by element in the order of the structure's list, and are given only where an element's atoms differ by 0.05 e or more.", "A Bader charge is not an oxidation state: in a salt it's usually smaller, and in an alloy it also counts how the atoms share the space.", "Our own script averages the atoms' charges, and gives any maximum of the density on a bond between two like atoms of a non-metal or metalloid to those atoms.", "The remaining notes are on the crystal's structure and ground state.", "In our tests on oxides, the gap in r²SCAN with a U missed measured ones by 0.5 eV on average, and was about as often too wide as too narrow.", "r²SCAN+U can choose the wrong magnetic order, or give one to a crystal that really has none."], "caution": "The crystal's structure or ground state is in some doubt; see the notes after the results.", "structure": {"origin_choice": 2, "cell": {"a": 7.238, "c": 14.751}, "sites": [["Mg", "4b", 0.75, 0.25, 0], ["Fe", "4c", 0.25, 0.25, 0.0675], ["Si", "16g", 0.0107, 0.5895, 0.1446], ["O", "8f", 0.5591, 0.4409, 0.25], ["O", "16g", 0.0004, 0.1902, 0.8753], ["O", "16g", 0.0184, 0.6647, 0.4252]], "relaxed_in": "r²SCAN+U (U = 2.5 eV on Fe)", "starting_structure": "a calculated one from the Materials Project"}, "values": {"mean_charges_e": {"Mg": 1.78, "Fe": 1.48, "Si": 3.35, "O": -1.67}, "charges_of_unlike_sites_e": {"O1": -1.7, "O2": -1.71, "O3": -1.61}, "mean_basin_volumes_Å3": {"Mg": 5.2, "Fe": 14.1, "Si": 2.7, "O": 16.3}}, "ground_state": {"method": "r²SCAN+U", "program": "our DFT code", "energy_above_hull_meV_per_atom": 60, "magnetic_order": "ferromagnetic", "kind_of_order_is_decided_in_this_method": false}, "notes_on_the_results": {"notes": ["The remaining notes are on the crystal's structure and ground state.", "The magnetic order is undecided, since the lowest states are too close to rank with confidence."]}, "run_times": {"this_property": ["Our DFT code, r²SCAN+U single point with Bader charges (64 atoms, 75 k-points, spin-polarised): 62 s on 16 vCPUs (AMD EPYC)."]}}